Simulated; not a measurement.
{"formula": "TiRu3Al2", "space_group": "P4/mmm", "property": "Bader charges", "method": {"name": "r²SCAN, with Bader's analysis of the density", "program": "our DFT code", "known_error": "In our tests on over 100 crystals, our DFT code's and VASP's mean charges of an element differed by 0.01 e in the median, and by about 0.3 e at most, in perchlorates, where our DFT code's match a calculation with all the electrons."}, "notes": ["Sites are numbered by element in the order of the structure's list, and are given only where an element's atoms differ by 0.05 e or more.", "A Bader charge is not an oxidation state: in a salt it's usually smaller, and in an alloy it also counts how the atoms share the space.", "Our own script averages the atoms' charges, and gives any maximum of the density on a bond between two like atoms of a non-metal or metalloid to those atoms.", "Electrons between the atoms, as in an electride, count as an atom's unless the density has a maximum there."], "structure": {"cell": {"a": 3.023, "c": 8.973}, "sites": [["Ti", "1a", 0, 0, 0], ["Ru", "1d", 0.5, 0.5, 0.5], ["Ru", "2h", 0.5, 0.5, 0.1691], ["Al", "2g", 0, 0, 0.3368]], "relaxed_in": "r²SCAN", "starting_structure": "a calculated one from the Alexandria database"}, "values": {"mean_charges_e": {"Ti": 1.47, "Ru": -1.81, "Al": 1.98}, "charges_of_unlike_sites_e": {"Ru1": -2.14, "Ru2": -1.65}, "mean_basin_volumes_Å3": {"Ti": 8.8, "Ru": 20.8, "Al": 5.3}}, "ground_state": {"method": "r²SCAN", "program": "our DFT code", "energy_above_hull_meV_per_atom": 18, "magnetic_order": "none"}, "run_times": {"this_property": ["Our DFT code, r²SCAN single point with Bader charges (6 atoms, 1,024 k-points): 14 s on 4 vCPUs (AMD EPYC)."]}}